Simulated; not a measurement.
{"fragment": "Ru(tmm)(CO)", "formula": "RuC5H6O", "abbreviations": {"tmm": "trimethylenemethane, C4H6"}, "face": "Ru(10-15)", "about": "Part of a network of reactions for the thermal atomic layer deposition of Ru on itself. The slab was cut from the crystal at rev-vdW-DF2's lattice (a = 2.711, c = 4.276 Å), and is 7.2 Å thick, with its lowest 50% of atoms held. It has narrow (0001) terraces, between steps of both close-packed sorts. In rev-vdW-DF2's tests of this slab with Cl, CO and an adatom, a finer k-mesh than the energies' moved an energy of adsorption by up to 0.01 eV (0.6%), a wider cell (where the site was the same) by 0.01 eV (0.6%), and more held layers by 0.13 eV (7.0%), where the percentages are of those energies' mean size.", "method": "Plane-wave PAW DFT. rev-vdW-DF2 made the structures and vibrations, from starts that learned potentials proposed, and r²SCAN+rVV10, optB88-vdW and RPBE are single points on those structures. optB88-vdW is close kin to rev-vdW-DF2, so their agreement shows little, and RPBE has no dispersion, so it binds large fragments too weakly. A star marks what is adsorbed. Each fragment is alone in its cell on a clean face, where a film that grows is crowded and rough. Energies are electronic, with no zero-point energy unless they say so. The slab is Ru80, with its lowest 40 atoms held, in a cell of 1.35 nm² by 22.5 Å, with a dipole correction. Its k-mesh is 2×2 shifted for structures and 3×3 for energies, which are extrapolated from a Gaussian smearing of 0.2 eV. Each energy had a search for lower electronic states. rev-vdW-DF2's also tested for a magnet, and the other methods have spin only where it found one. Free molecules and solids were relaxed in rev-vdW-DF2 too, in cells and meshes of their own, and each method has one cutoff for them and the slab. Atoms count as bonded within 1.22 times the sum of their covalent radii plus 0.1 Å, and hollows of different stacking aren't told apart. Wavenumbers are with the slab held still, so by the reduced mass the stretch of a bond to one of its atoms is too low, by up to about half where that atom is much the lighter.", "search": "The learned potential PET-MAD relaxed 112 starts, which were made by docking it at random sites. It then tried 96 changes to the lowest. Another learned potential relaxed 144 more starts. DFT relaxed 5 of the proposed structures.", "known_errors": ["Against 9 binding energies of H, O and small molecules on Ru, Rh and Ir, derived from measurements, the mean absolute error was 0.33 eV (29% of the mean size) in rev-vdW-DF2, 0.49 (43%) in r²SCAN+rVV10, 0.33 (29%) in optB88-vdW and 0.29 (25%) in RPBE. In rev-vdW-DF2, all of them were too strong. RPBE's error is mostly that of NH₃ and two alkanes, which it binds too weakly or not at all. In rev-vdW-DF2, 7 differences between them of over 0.2 eV (0.61 on average) were 25% off, and 100% had the right sign. So rev-vdW-DF2 missed our pass mark (0.2 eV and 25%, with differences under 50% off and 85% right in sign). Trends between faces are barely tested. No measured case had a halogen, a precursor or a large ligand, or was on Mo or a compound.", "In all 26 whole reactions that were checked against tabulated enthalpies (of metal halides, carbonyls and RuO₄), all four methods put the way from the gaseous precursor to the film too far uphill, by a mean 1.6 to 1.9 eV a molecule (47% to 57% of the mean size). Their spread doesn't show this error, and how it's shared among the steps is unknown.", "A random 75 early fragments were searched again, about three times as hard and from another seed. In rev-vdW-DF2 that found a state over 0.1 eV lower (3% of a mean formation energy) in 6 of them, by at most 0.8 eV. The larger ones among them had had about 50 to 65 starts on PET-MAD, where later ones have 112."], "first_starts_that_became_something_else_on_PET-MAD": {"Ru(tmm)* + CO*": 2, "RuH(CH2C(CH)CH2)(CO)*": 1, "Ru(CH2C)(CH2)* + CH2* + CO*": 1}, "formation_energy_eV": {"reaction": "Ru(solid) + 5 CH4(g) + H2O(g) → Ru(tmm)(CO)* + 8 H2(g)", "rev-vdW-DF2": 2.95, "r²SCAN+rVV10": 3.26, "optB88-vdW": 2.88, "RPBE": 4.82, "range": "1.94 eV, 56% of their mean size (0.38 eV without RPBE)", "signs": "agree"}, "in_rev-vdW-DF2": {"bonded": "Ru to 5 Ru; C to 1 Ru (×3)", "bonds_to_the_slab_Å": {"Ru1–Ru(s)": [2.53, 2.53, 2.59, 2.67, 2.68], "C6–Ru(s)": [2.15], "C9–Ru(s)": [2.15], "C12–Ru(s)": [2.06]}, "own_bonds_Å": {"Ru1–C2": 2.13, "C2–C5": 1.44, "C5–C6": 1.46, "C5–C9": 1.46, "Ru1–C12": 2.03, "C12–O13": 1.19}, "bader_charge_e": -0.54, "bader_charges_e": {"Ru1": 0.27, "C2": -0.15, "C5": -0.05, "C6": -0.17, "C9": -0.17, "C12": 0.69, "O13": -1.11}, "work_function_eV": {"clean": 4.87, "with_it": 4.76}, "d_band_centre_of_the_bonded_atoms_when_clean_eV": -1.45, "largest_move_of_a_slab_atom_Å": 0.12, "wavenumbers_cm-1": "38 97 110 115 152 175 185 203 353 385 387 395 400 416 438 455 608 638 694 702 842 884 891 965 983 1004 1016 1289 1305 1409 1417 1427 1735 2973 2975 2986 3048 3050 3062", "poses_and_their_eV_above_it_on_the_structures_mesh": [["Ru to 5 Ru; C to 1 Ru (×3)", 0.0], ["Ru to 5 Ru; C to 1 Ru (×3); C to 2 Ru", 0.1], ["Ru to 5 Ru; C to 1 Ru (×4)", 0.25], ["Ru to 5 Ru; C to 2 Ru (×2); C to 1 Ru (×2)", 0.55]], "structure_Å": "Ru1 0.00 0.00 0.60; C2 0.69 0.07 2.61; H3 0.22 0.95 3.08; H4 0.42 -0.88 3.08; C5 2.06 0.22 2.19; C6 2.89 -0.95 1.98; H7 2.54 -1.86 2.50; H8 3.97 -0.80 2.07; C9 2.61 1.55 1.98; H10 3.70 1.63 2.07; H11 2.08 2.36 2.50; C12 -1.86 -0.22 1.38; O13 -2.44 -0.29 2.42; Ru(s) -0.18 1.40 -1.50; Ru(s) 0.12 -1.41 -1.50; Ru(s) -2.26 -0.24 -0.64; Ru(s) 2.04 1.59 -0.09; Ru(s) 2.33 -1.11 -0.10"}, "run_times": ["a search for a fragment's poses with the learned potential PET-MAD (93 atoms): 895 s on 16 vCPUs (AMD EPYC).", "relaxations with a learned potential, and not DFT (93 atoms): 37 s on one shared H100.", "rev-vdW-DF2 relaxation of a slab, 6 runs (80 to 93 atoms): 45 to 762 s each on 16 vCPUs (AMD EPYC, Intel Xeon).", "rev-vdW-DF2 single point on a slab, with a search for lower electronic states, 4 runs (80 to 93 atoms): 29 to 407 s each on 16 vCPUs (AMD EPYC).", "r²SCAN+rVV10 single point on a slab, with a search for lower electronic states, 2 runs (80 to 93 atoms): 156 to 233 s each on 16 vCPUs (AMD EPYC).", "optB88-vdW single point on a slab, with a search for lower electronic states, 2 runs (80 to 93 atoms): 54 to 512 s each on 16 vCPUs (AMD EPYC, Intel Xeon).", "RPBE single point on a slab, with a search for lower electronic states, 2 runs (80 to 93 atoms): 37 to 91 s each on 16 vCPUs (AMD EPYC, Intel Xeon).", "rev-vdW-DF2 force constants of an adsorbate by finite differences in the DFT code, 3 runs (93 atoms): 481 to 1,339 s each on 16 vCPUs (AMD EPYC, Intel Xeon)."]}